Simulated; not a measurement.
{"formula": "NbRu", "space_group": "Pmma", "property": "relaxed structure and formation energy", "method": {"name": "r²SCAN", "program": "dft", "known_error": "On alloys and other crystals with few anions or none in our tests, it missed measured formation enthalpies by 0.05 eV per atom and volumes by 1.5% on average. Its competing phases and elements may have used any of our builds. Put on one zero, their energies agreed within 0.13 meV per atom in nine of ten, but about one magnetic run in fifty ended in another state."}, "notes": ["A learned potential took the relaxation's first steps, and DFT finished it. No distortion of lower symmetry was looked for, except any that an order of spins or orbitals brings, so the crystal may be unstable against one.", "The hull is built from a list of measured and predicted phases of these elements, in the same method. Most of those were relaxed by a learned potential and then loosely by DFT, which in a few left the potential's cell as it was.", "In our tests the cohesive energies of 22 transition metals missed by 0.4 eV per atom on average, and a compound carries its elements' errors in proportion.", "The states at the Fermi level are averaged over about 0.1 eV.", "A label such as Nb1 counts that element's sites, in the structure's order.", "The formation energy is relative to bcc Nb and hcp Ru."], "caution": "Some of these results are doubtful; see the notes after them.", "values": {"formation_energy_eV_per_atom": -0.291, "energy_above_hull_meV_per_atom": 18, "cohesive_energy_eV_per_atom": 6.66, "band_gap_eV": 0.0, "states_at_fermi_level_per_eV_per_atom": 0.36, "unenhanced_sommerfeld_coefficient_mJ_per_K2_per_mol_of_atoms": 0.85, "density_g_per_cm3": 10.2, "volume_Å3_per_atom": 15.8, "magnetic_order": "antiferromagnetic", "kind_of_order_is_decided_in_this_method": true, "net_moment_μB_per_formula_unit": 0.0, "dimensions_of_bonding": 3, "is_polar": false, "nearest_neighbours_Å": {"Nb–Ru": 2.62, "Nb–Nb": 2.69}, "neighbours": {"Nb1": "8 Ru (4 at 2.62, 2 at 2.72 and 2 at 2.76 Å) and 6 Nb (2 at 3.07, 2 at 3.26 and 2 at 3.32 Å)", "Nb2": "6 Nb (1 at 2.69 and 5 at 3.07 to 3.46 Å) and 8 Ru at 2.71 to 2.84 Å", "Ru1": "8 Nb (2 at 2.72, 2 at 2.76 and 4 at 2.84 Å) and 6 Ru (2 at 3.07, 2 at 3.09 and 2 at 3.12 Å)", "Ru2": "8 Nb at 2.62 to 2.83 Å and 5 Ru at 3.06 to 3.12 Å"}, "lowest_mixture_of_other_formulas": [{"formula": "Nb3Ru5", "space_group": "Pbam", "share_of_atoms": 0.571, "formation_energy_eV_per_atom": -0.292, "structure_is_from": "our own calculations"}, {"formula": "Nb2Ru", "space_group": "P-3m1", "share_of_atoms": 0.429, "formation_energy_eV_per_atom": -0.275, "structure_is_from": "OQMD"}], "energy_above_that_mixture_meV_per_atom": -6}, "measured": ["Measured on NbRu (P4/mmm): volume 15.21 Å³/atom (diffraction)."], "structure": {"cell": {"a": 13.636, "b": 3.066, "c": 4.535}, "sites": [["Nb", "2e", 0.25, 0, 0.182], ["Nb", "4i", 0.0752, 0, 0.692], ["Ru", "2f", 0.25, 0.5, 0.6769], ["Ru", "4j", 0.0943, 0.5, 0.1824]], "relaxed_in": "r²SCAN", "before_relaxation": {"source": "a calculated one from the Open Quantum Materials Database", "space_group": "Pmma", "cell": {"a": 13.71, "b": 3.074, "c": 4.564}, "sites": [["Nb", "2e", 0.25, 0, 0.1872], ["Nb", "4i", 0.0761, 0, 0.6968], ["Ru", "2f", 0.25, 0.5, 0.6832], ["Ru", "4j", 0.0933, 0.5, 0.1878]]}}, "notes_on_the_results": {"notes": ["The crystal lies 18 meV per atom above another structure of this formula, one built by analogy with a form of Nb₅VRu₆, in space group Immm. That structure has a formation energy of −0.309 eV per atom and 15.8 Å³ per atom, and is listed with 12 atoms in its primitive cell. On its own mesh of k-points, that structure's gap is zero in r²SCAN.", "Another structure of this formula, one from the Materials Project in space group P4/mmm, lies 62 meV per atom above the crystal.", "The relaxed crystal is itself among the listed phases, one from OQMD.", "DFT often gives a metal weak moments that the real one lacks, so this one's may not be real."]}, "run_times": {"relaxation_and_ground_state": ["The learned potential PET-MAD, first guess at the structure, which DFT may not use (12 atoms): 12 s on 4 vCPUs (AMD EPYC).", "r²SCAN single point, 7 runs (12 atoms): from 13 s (168 k-points, light settings) to 1.7 min (168 k-points, spin-polarised, light settings) on 4 vCPUs (Intel Xeon), summing to 4.9 min.", "r²SCAN single point, 16 runs (spin-polarised): from 13 s (24 atoms, 96 k-points, light settings) to 68 s (24 atoms, 84 k-points, light settings) on 16 vCPUs (Intel Xeon), summing to 9.6 min.", "r²SCAN relaxation, 2 runs (spin-polarised, 7 steps): 77 s (12 atoms, 192 k-points) and 93 s (24 atoms, 234 k-points) on 16 vCPUs (Intel Xeon).", "r²SCAN single point with band energies (24 atoms, 234 k-points, bands at 124 k-points, spin-polarised): 96 s on 16 vCPUs (Intel Xeon).", "Together these used 4.1 vCPU-hours."]}}